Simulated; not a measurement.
{"formula": "AgHg2AlS4", "space_group": "I-42m", "property": "point defect", "of": {"defect": "interstitial H"}, "method": {"name": "r²SCAN supercell at one k-point, searched from several starting structures in PBEsol, corrected for its size, and set against HSE06's band edges", "program": "VASP 6.6.1, with our DFT code for the band edges and the permittivity, and pydefect 0.10.1 for the correction", "known_error": "Hydrogen's levels were 0.07 eV from measured ones on average in eight semiconductors; formation energies were 0.5 eV off for Schottky and Frenkel pairs, nearly all in halides, and a like calculation of neutral oxygen vacancies was 0.8 eV off."}, "notes": ["Charges from +1 to −1 were calculated, in a supercell of 48 atoms whose images lie 10.8 Å apart. There, at one mean-value k-point, away from Γ, VASP relaxed eleven defect structures with PBEsol, and then, with r²SCAN, the best at each charge that the defect held. A relaxation stops, often at its first step in the second functional, once it is predicted to gain under 4 meV more in the first or 8 meV in the second, and that gain is counted. One that runs out of steps may have up to 50 meV left. The size correction (after Kumagai and Oba) uses a static permittivity of 12.3 to 17.8 by axis.", "Only its likeliest places were calculated, so a lower one may have been missed. Only the nearest neighbours are listed, so longer bonds may be left out.", "The remaining notes are on the crystal's structure and ground state.", "r²SCAN puts Cu's and Ag's filled d levels too high, so such a compound's gap is typically 0.6 to 1.1 eV too narrow, and can close."], "caution": "Some of these results are doubtful; see the notes after them.", "structure": {"cell": {"a": 5.837, "c": 11.056}, "sites": [["Ag", "2a", 0, 0, 0], ["Hg", "4d", 0, 0.5, 0.25], ["Al", "2b", 0, 0, 0.5], ["S", "8i", 0.2283, 0.2283, 0.3865]], "relaxed_in": "r²SCAN", "starting_structure": "a calculated one, made by putting other elements into a structure from the Materials Project or the Crystallography Open Database and relaxing it with the learned potential PET-OMat"}, "values": {"host_band_gap_eV": 1.57, "stable_charges": [1, 0], "transition_levels": [{"charges": "+1/0", "above_valence_band_eV": 1.56, "below_conduction_band_eV": 0.01, "kind": "shallow donor"}], "formation_energy_with_fermi_level_at_valence_band_top_eV": {"+1": -0.1, "0": 1.46}, "formation_energy_with_fermi_level_in_mid_gap_eV": 0.68, "growth_for_these_energies": {"favours_the_defect": "most", "chemical_potentials_from_elements_at_0_K_eV": {"H": -0.71}, "in_equilibrium_with": ["H₂ gas at 1000 K and 1 bar"]}}, "ground_state": {"method": "r²SCAN", "program": "our DFT code", "energy_above_hull_meV_per_atom": 22, "magnetic_order": "none"}, "notes_on_the_results": {"notes": ["Aligned by the mean electrostatic potential, HSE06's valence-band top lies 0.49 eV below r²SCAN's, and its conduction-band bottom 0.21 eV above r²SCAN's, whose gap is 0.86 eV with the supercell's settings. These values leave out spin–orbit coupling, which narrows the ground state's gap by 0.03 eV. Unless it is said below, a deep level stays put while those edges move, so its depth changes by that edge's shift.", "The level (+1/0) is shallow: no deeper state of its electron was found by a search that began in PBEsol, and a hydrogen-like model with a calculated band mass of 0.16 free-electron masses binds it by under 0.01 eV.", "At a charge of +1, it has 1 S at 1.37 Å.", "With the Fermi level at the valence-band top, the formation energy is 3.87 eV at a charge of −1. By these runs that charge is never stable, and in a larger cell the defect may not keep it.", "H₂ is taken as no richer than at 1000 K and 1 bar, and all else is at 0 K. Steam and hydrogen's other gaseous compounds are counted only as solids at 0 K, so in a crystal that hydrogen reduces easily the true formation energy is higher. With the Fermi level less than 0.10 eV above the valence-band top its energy is below zero, so it would form until it had pushed the Fermi level back."]}, "run_times": {"this_property": ["Our DFT code, HSE06 single point with band energies (8 atoms, 75 k-points, bands at 2 k-points): 39 s on 16 vCPUs (AMD EPYC).", "Our DFT code, r²SCAN single point with band energies (8 atoms, 5×5×5 k-mesh, bands at 4 k-points): 10 s on 4 vCPUs (AMD EPYC).", "Our DFT code, r²SCAN DFPT Γ-point phonons, permittivity and Born charges with their ground state (8 atoms, 147 k-points, 8×8×8 k-mesh for the density and further k-points of its own for the field's response): 38 s on 16 vCPUs (AMD EPYC).", "Our DFT code, r²SCAN DFPT Γ-point phonons with their ground state (8 atoms, 432 k-points): 45 s on 16 vCPUs (AMD EPYC).", "pydefect, finite-size charge corrections, 11 runs: 2 to 3 s each on 4 vCPUs (AMD EPYC), summing to 27 s.", "Its runs, timed or not, include those on the perfect crystal, and any on an element, but not those behind its hull of competing phases."]}}